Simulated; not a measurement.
{"title": "Selective deposition: binding and first reactions of Hf(NO₃)₄ [tetrakis(nitrato)hafnium] on amorphous SiO₂ with 4.1 OH per nm²", "notation": "A star marks what is bound to the surface. NO₃ is nitrato.", "series": [{"series": "Selective deposition: Hf(NO₃)₄ [tetrakis(nitrato)hafnium] on each surface", "what_changes": "the surface"}, {"series": "Selective deposition: each precursor on amorphous SiO₂ with 4.1 OH per nm²", "what_changes": "the precursor"}], "method": {"slab": "The slab was cut from a glass that the learned potential PET-MAD-S 1.6 quenched from the melt, and that r²SCAN+rVV10 relaxed to zero stress. Its lower part is held, and the cut bonds there are capped with H or OH. That potential chose which silanols to condense, and annealed the top, and r²SCAN+rVV10 then chose among several forms. For this record DFT relaxed all but the 34 held atoms of the slab's 101 (Si₂₉H₁₂O₆₀), in a periodic cell of 12.05 by 12.04 Å at 91° (1.45 nm²) that is 32.5 Å high.", "dft": "Plane-wave PAW DFT, with a cutoff of 540 eV (around which the plane waves fade out), the Γ point alone, Gaussian smearing of 0.01 eV and a dipole correction. Each gas is one molecule in a box, at the same cutoff. Structures were converged on r²SCAN+rVV10's own forces, to 0.03 eV/Å unless a doubt says otherwise, by our optimiser, in which a learned potential only chooses the next point. Each energy is then a single point with a search for lower electronic states, magnetic ones included. The values in HSE06-D3(BJ), optB88-vdW, rev-vdW-DF2 and ωB97M-V are such single points on r²SCAN+rVV10's structures, and not those methods' own minima or saddles.", "search_for_poses": "Poses of the whole molecule were proposed by the learned potential PET-MAD-S 1.6.0 and another learned potential, from 240 starts and by brief heating. DFT relaxed 6 of the lowest. The bound state is the lowest that stayed whole, of those and of the reactions' own starts, and a lower one may exist.", "search_for_reactions": "The sorts of reaction were chosen by rule, from the molecule's groups and the face's sites. Each was searched with the potential PET-MAD (PET-MAD-S 1.6, learned from r²SCAN without spin), with D3(BJ) added, from many docked starts at a few sites of each kind and from the lowest poses, by climbing from half-made bonds and by driving them. A second search with a learned potential proposed further paths. DFT followed the likeliest paths of the likeliest sorts, going by their tops and by how firmly their products are held. A product is its own path's, and a lower one may lie at another site. A saddle has a negative curvature in DFT, and was followed down on both sides. No barrier was searched for between the gas, the bound state and a path's own start. A lower path, or another reaction altogether, may exist.", "warnings": "The optimiser's points go through the program's interface for dynamics, which can warn of a trajectory's energy whenever the search jumps to an unrelated structure. A real change of electronic state at a given structure shows against its single point, and is then listed as a doubt.", "states": "All of these are r²SCAN+rVV10's, unless a key names another method. An atom's number is its place in the cell, and a bonded neighbour is any atom within about 1.3 times the sum of the covalent radii, which at a saddle can be a mere contact. Energies count from the surface before the step, with any arriving gas far away. An imaginary wavenumber is from DFT's curvature along a direction that the optimiser's model gave, so its size is a lower limit. A slab's gap and edges are those of the whole thin slab at its k-points, surface states and underside included, so they aren't the material's own. Where a molecule has no bound empty level, its LUMO is a state of its box. The dipole is the whole cell's, and is positive where its positive end is on top. Lists of vibrations hold the other atoms still, and so can give a smaller imaginary one. Positions are those of the molecule and the atoms that hold it, with the vacuum along +z."}, "known_errors": ["This method's transition states missed our check against measurements: r²SCAN+rVV10 put 18 of 19, mostly of small molecules on silicon and metals, lower against the gas than experiments do, and was off by 0.38 eV on average (76% of their mean size, or 3.7 decades in a rate at 250 °C), and rev-vdW-DF2 by 0.30 eV (59%). A second check judged r²SCAN+rVV10's mean errors by pass marks that we fixed beforehand. Its measurements are mostly of small molecules, and its desorptions mostly of weakly bound ones, near 200 K. The 55 free-energy barriers to desorption from metals were 22% off, mostly too high, which passes, but is no better than guessing one value for all (rev-vdW-DF2 was 30% off, mostly too low, and misses). Without Au and Ag r²SCAN+rVV10's error is 32%, which would miss. The 31 on bare oxides and graphite were 18% off, which passes (rev-vdW-DF2 was 29% off, and misses). The 20 prefactors of desorption were 1.5 decades off, mostly too high, which only just passes, but is no better than guessing one value for all. The 16 free-energy barriers to a first reaction on metals were 26% off, mostly too low, which misses (rev-vdW-DF2 was 26% off, mostly too low, and misses). The 14 free-energy barriers to a layer's decomposition on metals were 51% off, mostly too high, which misses, and is no better than guessing one value for all (rev-vdW-DF2 was 50% off, and misses). The worst was four times too high, in a perfect layer that left its fragments no free site, and 3 more layers gave no value. The 10 chances that a precursor reacts at a collision were 4.2 decades off, too high in 8, which misses, and is no better than guessing one value for all (rev-vdW-DF2 was 4.0 decades off, too high in 8, and misses). About half of those references are our estimates from the dose that saturates a face, whereas the calculation is for its best site. The 12 chances that H₂ or CH₄ reacts at a collision with a metal were 1.6 decades off, too high in 12, which passes (rev-vdW-DF2 was 1.0 decades off, too high in 10, and passes). The 43 full layers' densities were 27% off, which misses. On metals the outcome was right for 42 of 43 molecules that react on heating, and 18 of 27 that leave whole, which misses. Another 5 of its slowest cases hadn't ended. No rate was checked for a precursor of Mo, Ru or Hf, on a native oxide, or for any precursor on a layer.", "In r²SCAN+rVV10, 39 bound states moved by 0.02 eV on average (1% of the binding), and by 0.2 eV at most. The tops of 34 fastest reactions moved by 0.11 eV (11% of the barrier): four were lower by 0.1 to 0.5 eV, and three were higher, the worst by 0.8 and 1.2 eV. Once a slower reaction's top fell by 0.5 eV, which made it the fastest. Both searches share their potentials and their rules for sites, so they can miss the same path.", "Outside the rates, energies are electronic ones, extrapolated to no smearing, with no zero-point, thermal or entropy terms and no spin–orbit coupling. They hold for this slab and coverage, and the slab's size wasn't varied for this case.", "The face is one ideal slab, without steps, defects or impurities other than any that its description names, and it carries one such molecule in each cell.", "These are calculated steps on ideal slabs, and no forecast of whether or where a film grows, even where the methods agree. A rule that we built on such steps called 22 of 50 published cases of selective deposition rightly (44%), where always saying “no selectivity” gets 25.", "The SiO₂ slab isn't in its lowest form. The values here count from the slab as it was prepared, unless they say otherwise."], "doubts": ["This is one patch of 1.5 nm² of one glass, whose sites differ from each other and from other patches'. It has strained small rings, and hollows about 5 Å deep."], "binding": {"value": {"quantity": "adsorption energy, which is negative where it binds. With its sign turned it's the barrier to desorption, if none lies in the way of adsorption", "eV": {"r²SCAN+rVV10": -1.58, "HSE06-D3(BJ)": -1.44, "optB88-vdW": -1.7, "rev-vdW-DF2": -1.32, "ωB97M-V": -1.6}, "agreement": "The slab's 5 methods with dispersion agree on the sign, and span 0.38 eV, or 24% of r²SCAN+rVV10's value."}, "relaxed_poses_above_the_lowest_in_r²SCAN+rVV10_eV": "0.00, 0.02, 0.07, 0.08, 0.20, 0.21. These are the relaxations' own energies, before any search for a lower magnetic state.", "held_by": "1 bond between its Hf and the face's O and 2 hydrogen bonds between its O and the face's H", "shortest_distances_Å": {"its Hf to the face's O": 2.3, "its O to the face's H": 1.88}, "its_most_stretched_bond": "Hf–O, by 8%", "states": {"the surface alone": {"bonded_neighbours_Å": {"Si74": "O98 1.59, O77 1.61, O78 1.64, O63 1.65", "O98": "H99 0.98, Si74 1.59"}, "bader_charges_e": {"Si74": 3.35, "O98": -1.49}, "gap_eV": {"r²SCAN+rVV10": 6.22, "HSE06-D3(BJ)": 7.34}, "band_edges_from_the_vacuum_eV": {"r²SCAN+rVV10": {"highest_filled": -8.15, "lowest_empty": -1.93}, "HSE06-D3(BJ)": {"highest_filled": -9.09, "lowest_empty": -1.75}}, "dipole_e_Å": -0.49}, "the free molecule": {"bonded_neighbours_Å": {"Hf102": "8 O at 2.18 to 2.18, N108 2.62, N116 2.62, N104 2.62, N112 2.62"}, "bader_charges_e": {"Hf102": 2.7}, "homo_lumo_gap_eV": {"r²SCAN+rVV10": 4.41, "HSE06-D3(BJ)": 5.88}}, "the bound molecule": {"bonded_neighbours_Å": {"Si74": "O77 1.60, O78 1.62, O63 1.63, O98 1.65", "O98": "H99 1.01, Si74 1.65, Hf102 2.30", "Hf102": "9 O at 2.18 to 2.35, N104 2.64, N116 2.64, N108 2.67, N112 2.71"}, "bader_charges_e": {"Si74": 3.35, "O98": -1.48, "Hf102": 2.71, "sum over the atoms from the gas": -0.08}, "gap_eV": {"r²SCAN+rVV10": 4.39, "HSE06-D3(BJ)": 5.86}, "dipole_e_Å": -0.9}}, "vibrations": {"method": "r²SCAN+rVV10, harmonic, with imaginary wavenumbers written as negative", "moving_atoms": "H3HfN4O13", "zero_point_energy_less_the_reactants_eV": 0.08, "wavenumbers_per_cm": [3629, 3502, 2818, 1699, 1675, 1657, 1530, 1355, 1314, 1250, 1233, 1220, 1077, 1038, 1031, 1023, 960, 949, 841, 809, 805, 803, 801, 798, 789, 783, 779, 728, 727, 711, 705, 702, 557, 426, 417, 330, 321, 315, 310, 307, 298, 274, 263, 259, 250, 232, 217, 189, 182, 175, 156, 150, 133, 116, 88, 88, 74, 70, 67, 60, 48, 26, 24]}, "positions_Å": "O63 7.16 2.78 13.45; Si74 7.34 1.90 14.81; O77 6.26 0.73 14.93; O78 8.79 1.19 14.96; O98 6.92 2.98 15.98; H99 7.51 3.80 15.93; Hf102 4.83 3.78 16.54; O103 5.27 2.10 17.86; N104 4.48 2.48 18.81; O105 4.32 1.88 19.82; O106 3.90 3.61 18.54; O107 5.38 5.05 14.78; N108 4.94 4.22 13.90; O109 4.93 4.43 12.73; O110 4.51 3.12 14.43; O111 2.98 2.33 16.36; N112 2.20 3.28 16.06; O113 1.01 3.13 15.84; O114 2.74 4.43 16.02; O115 6.35 4.85 17.67; N116 5.66 5.95 17.79; O117 6.03 6.90 18.38; O118 4.53 5.85 17.19"}, "reactions": [{"sort": "exchange of its NO₃ with the face's O–H", "equation": "O–H* + Hf(NO₃)₄ → O–Hf(NO₃)₃* + HNO₃", "reacting_bonds": {"where_the_path's_search_began": "at an OH bonded to one Si, with that group's own hydrogen", "bonds_to_form": ["H99–O103", "Hf102–O98"], "bonds_to_break": ["O98–H99"], "bonds_free_to_break_or_stay": ["Hf102–O103", "Hf102–O106"]}, "outcome": "Two saddles were found on the path. The product has a lower form, which a learned potential found and DFT relaxed, and the way to it wasn't calculated.", "values": [{"quantity": "barrier, from the bound molecule to the highest saddle", "eV": {"r²SCAN+rVV10": 1.09, "HSE06-D3(BJ)": 1.09, "optB88-vdW": 1.18, "rev-vdW-DF2": 1.07, "ωB97M-V": 1.05}, "agreement": "The slab's 5 methods with dispersion span 0.13 eV, or 12% of r²SCAN+rVV10's value."}, {"quantity": "energy of the highest saddle, from the reactants apart", "eV": {"r²SCAN+rVV10": -0.49, "HSE06-D3(BJ)": -0.35, "optB88-vdW": -0.52, "rev-vdW-DF2": -0.25, "ωB97M-V": -0.55}, "agreement": "The slab's 5 methods with dispersion agree on the sign, and span 0.30 eV, or 61% of r²SCAN+rVV10's value."}, {"quantity": "reaction energy with all the products on the surface, from the reactants apart", "eV": {"r²SCAN+rVV10": -1.02, "HSE06-D3(BJ)": -0.86, "optB88-vdW": -0.99, "rev-vdW-DF2": -0.74, "ωB97M-V": -0.98}, "agreement": "The slab's 5 methods with dispersion agree on the sign, and span 0.28 eV, or 27% of r²SCAN+rVV10's value."}, {"quantity": "reaction energy with the by-product in the gas, from the reactants apart", "eV": {"r²SCAN+rVV10": -0.33, "HSE06-D3(BJ)": -0.32, "optB88-vdW": -0.35, "rev-vdW-DF2": -0.19, "ωB97M-V": -0.33}, "agreement": "The slab's 5 methods with dispersion agree on the sign, and span 0.16 eV, or 48% of r²SCAN+rVV10's value."}, {"quantity": "the same, with the product in its settled form", "eV": {"r²SCAN+rVV10": -0.5, "HSE06-D3(BJ)": -0.51, "optB88-vdW": -0.57, "rev-vdW-DF2": -0.39, "ωB97M-V": -0.5}, "agreement": "The slab's 5 methods with dispersion agree on the sign, and span 0.18 eV, or 36% of r²SCAN+rVV10's value."}, {"quantity": "desorption energy of the by-product, which includes the surface's relaxation afterwards, with no barrier searched for", "eV": {"r²SCAN+rVV10": 0.69, "HSE06-D3(BJ)": 0.54, "optB88-vdW": 0.64, "rev-vdW-DF2": 0.54, "ωB97M-V": 0.65}, "agreement": "The slab's 5 methods with dispersion agree on the sign, and span 0.15 eV, or 22% of r²SCAN+rVV10's value."}], "notes": ["Where two minima follow each other on the path, the saddle between them wasn't located. They can differ in conformation or in bonding."], "states": [{"state": "the path's start", "is": "a minimum", "energy_eV": -0.75, "lengths_Å": {"H99–O103": 2.3, "Hf102–O98": 2.3, "O98–H99": 0.97, "Hf102–O103": 2.26, "Hf102–O106": 2.25}, "bonded_neighbours_Å": {"O98": "H99 0.97, Si74 1.68, Hf102 2.30", "H99": "O98 0.97", "Hf102": "9 O at 2.19 to 2.30, N112 2.65, N116 2.66, N108 2.68, N104 2.71", "O103": "N104 1.28, Hf102 2.26", "O106": "N104 1.29, Hf102 2.25"}, "bader_charges_e": {"O98": -1.41, "H99": 0.63, "Hf102": 2.71, "O103": -0.61, "O106": -0.64, "sum over the atoms from the gas": -0.08}, "gap_eV": {"r²SCAN+rVV10": 4.36, "HSE06-D3(BJ)": 5.78}, "dipole_e_Å": -0.75}, {"state": "saddle 1", "is": "a saddle", "energy_eV": -0.49, "lengths_Å": {"H99–O103": 2.13, "Hf102–O98": 2.3, "O98–H99": 0.97, "Hf102–O103": 2.78, "Hf102–O106": 2.18}, "angles_deg": {"O98–H99–O103": 110, "Hf102–O103–H99": 64, "H99–O98–Hf102": 100, "O103–Hf102–O98": 62, "O106–Hf102–O98": 80}, "imaginary_wavenumber_per_cm": 72, "bonded_neighbours_Å": {"O98": "H99 0.97, Si74 1.66, Hf102 2.30", "H99": "O98 0.97", "Hf102": "9 O at 2.18 to 2.48, N116 2.67, N108 2.69, N112 2.70", "O103": "N104 1.24", "O106": "N104 1.33, Hf102 2.18"}, "bader_charges_e": {"O98": -1.43, "H99": 0.64, "Hf102": 2.73, "O103": -0.54, "O106": -0.72}, "gap_eV": {"r²SCAN+rVV10": 4.24, "HSE06-D3(BJ)": 5.73}, "dipole_e_Å": -1.01, "other_bonds_since_the_reactants": "O96–Hf102 formed"}, {"state": "intermediate 1", "is": "a minimum", "energy_eV": -1.03, "lengths_Å": {"H99–O103": 1.49, "Hf102–O98": 2.18, "O98–H99": 1.04, "Hf102–O103": 3.46, "Hf102–O106": 2.17}, "bonded_neighbours_Å": {"O98": "H99 1.04, Si74 1.66, Hf102 2.18", "H99": "O98 1.04", "Hf102": "9 O at 2.17 to 2.27, N116 2.66, N112 2.68, N108 2.69", "O103": "N104 1.25", "O106": "N104 1.32, Hf102 2.17"}, "bader_charges_e": {"O98": -1.47, "H99": 0.66, "Hf102": 2.73, "O103": -0.53, "O106": -0.72}, "gap_eV": {"r²SCAN+rVV10": 4.27, "HSE06-D3(BJ)": 5.78}, "dipole_e_Å": -0.92, "other_bonds_since_the_reactants": "O96–Hf102 formed, and Hf102–N104 parted"}, {"state": "intermediate 2", "is": "a minimum", "energy_eV": -1.03, "lengths_Å": {"H99–O103": 1.42, "Hf102–O98": 2.16, "O98–H99": 1.06, "Hf102–O103": 3.45, "Hf102–O106": 2.16}, "other_bonds_since_the_reactants": "O96–Hf102 formed, and Hf102–N104 parted"}, {"state": "saddle 2", "is": "a saddle", "energy_eV": -1.01, "lengths_Å": {"H99–O103": 1.18, "Hf102–O98": 2.1, "O98–H99": 1.23, "Hf102–O103": 3.43, "Hf102–O106": 2.22}, "angles_deg": {"O98–H99–O103": 173, "Hf102–O103–H99": 39, "H99–O98–Hf102": 101, "O103–Hf102–O98": 44, "O106–Hf102–O98": 79}, "imaginary_wavenumber_per_cm": 225, "bonded_neighbours_Å": {"O98": "H99 1.23, Si74 1.63, Hf102 2.10", "H99": "O103 1.18, O98 1.23", "Hf102": "9 O at 2.10 to 2.30, N116 2.66, N112 2.70, N108 2.70", "O103": "H99 1.18, N104 1.29", "O106": "N104 1.29, Hf102 2.22"}, "bader_charges_e": {"O98": -1.49, "H99": 0.64, "Hf102": 2.74, "O103": -0.58, "O106": -0.65}, "gap_eV": {"r²SCAN+rVV10": 4.53, "HSE06-D3(BJ)": 5.98}, "dipole_e_Å": -0.91, "other_bonds_since_the_reactants": "O96–Hf102 formed, and Hf102–N104 parted"}, {"state": "the path's end", "is": "a minimum", "energy_eV": -1.02, "lengths_Å": {"H99–O103": 1.07, "Hf102–O98": 2.05, "O98–H99": 1.42, "Hf102–O103": 3.47, "Hf102–O106": 2.27}, "bonded_neighbours_Å": {"O98": "Si74 1.62, Hf102 2.05", "H99": "O103 1.07", "Hf102": "9 O at 2.05 to 2.30, N116 2.66, N108 2.71, N112 2.71", "O103": "H99 1.07, N104 1.31", "O106": "N104 1.27, Hf102 2.27"}, "bader_charges_e": {"O98": -1.5, "H99": 0.65, "Hf102": 2.74, "O103": -0.61, "O106": -0.61}, "gap_eV": {"r²SCAN+rVV10": 4.19, "HSE06-D3(BJ)": 5.63}, "dipole_e_Å": -0.9, "other_bonds_since_the_reactants": "O96–Hf102 formed, and Hf102–N104 parted"}, {"state": "the surface after the step", "is": "a minimum", "lengths_Å": {"Hf102–O98": 1.92}, "bonded_neighbours_Å": {"O98": "Si74 1.59, Hf102 1.92", "Hf102": "8 O at 1.92 to 2.27, N116 2.64, N112 2.67, N108 2.70"}, "bader_charges_e": {"O98": -1.48, "Hf102": 2.73}, "gap_eV": {"r²SCAN+rVV10": 4.41, "HSE06-D3(BJ)": 5.84}, "band_edges_from_the_vacuum_eV": {"r²SCAN+rVV10": {"highest_filled": -8.52, "lowest_empty": -4.11}, "HSE06-D3(BJ)": {"highest_filled": -9.49, "lowest_empty": -3.65}}, "dipole_e_Å": -0.88, "other_bonds_since_the_reactants": "O96–Hf102 formed"}, {"state": "the leaving gas", "is": "a molecule of NHO₃", "lengths_Å": {"H99–O103": 0.97}, "bonded_neighbours_Å": {"H99": "O103 0.97", "O103": "H99 0.97, N104 1.42", "O106": "N104 1.19"}, "bader_charges_e": {"H99": 0.6, "O103": -0.68, "O106": -0.4}, "homo_lumo_gap_eV": {"r²SCAN+rVV10": 5.13, "HSE06-D3(BJ)": 6.71}}, {"state": "the settled product", "bonded_neighbours_Å": {"O98": "Si74 1.60, Hf102 1.93", "Hf102": "8 O at 1.93 to 2.28, N116 2.64, N108 2.69, N112 2.69"}, "bader_charges_e": {"O98": -1.47, "Hf102": 2.72}, "gap_eV": {"r²SCAN+rVV10": 4.35, "HSE06-D3(BJ)": 5.74}, "dipole_e_Å": -0.6}], "vibrations_at_its_top": {"method": "r²SCAN+rVV10, harmonic, with imaginary wavenumbers written as negative", "moving_atoms": "H3HfN4O14", "zero_point_energy_less_the_reactants_eV": 0.04, "wavenumbers_per_cm": [3681, 3543, 3483, 1691, 1667, 1643, 1621, 1304, 1276, 1264, 1242, 1150, 1147, 1051, 1036, 1031, 1006, 919, 805, 802, 801, 800, 797, 785, 779, 759, 730, 721, 716, 713, 703, 694, 676, 529, 407, 391, 348, 318, 311, 301, 293, 291, 280, 271, 258, 242, 230, 223, 213, 201, 189, 166, 152, 120, 102, 88, 83, 74, 70, 65, 58, 48, 41, 26, 12, -77]}, "positions_Å": {"saddle 1": "Si74 7.32 1.89 14.79; O98 6.93 2.77 16.14; H99 6.21 2.30 16.60; Hf102 7.46 4.34 17.73; O103 4.78 3.70 17.35; N104 4.75 4.75 16.69; O105 3.80 5.20 16.11; O106 5.90 5.41 16.65; O107 9.01 3.96 19.37; N108 9.80 3.34 18.59; O109 10.85 2.87 18.90; O110 9.33 3.23 17.38; O111 9.03 5.95 17.66; N112 8.40 6.77 18.44; O113 8.82 7.83 18.76; O114 7.27 6.28 18.81; O115 6.97 2.38 18.65; N116 6.30 2.88 19.63; O117 5.78 2.23 20.47; O118 6.28 4.16 19.58", "the surface after the step": "Si74 7.28 1.91 14.82; O98 7.08 2.80 16.13; Hf102 7.44 4.16 17.45; O107 9.22 5.00 18.52; N108 10.05 4.09 18.14; O109 11.19 4.04 18.49; O110 9.51 3.25 17.32; O111 5.78 5.31 16.51; N112 5.84 6.28 17.36; O113 5.09 7.21 17.35; O114 6.81 6.16 18.19; O115 7.56 2.84 19.19; N116 6.28 2.85 19.43; O117 5.77 2.24 20.30; O118 5.64 3.60 18.59"}}], "rates": {"about": "Rates are by transition-state theory, from each named method's energies on r²SCAN+rVV10's structures, with a value for each temperature. The spread is the range of the methods' logarithms. rev-vdW-DF2 and optB88-vdW are close kin, so their agreement shows little. Gases are ideal, with their translation, rigid rotation, symmetry number and spin. Calculated vibrations are r²SCAN+rVV10's harmonic ones, of the whole molecule and of the surface's light atoms that it engages. A small imaginary one counts as real, and any under 50 cm⁻¹ is raised to that. Every site is taken to cover 0.2 nm², to match the calculated one, to ignore its neighbours and to trap each molecule that strikes it while it's empty. Desorption follows from that by detailed balance. “At once” marks a constant over kT/h, about 10¹³ s⁻¹, where this theory fails and no spread is given. A reaction's rate is how fast an unreacted site is converted for good, if that were its only reaction. A product can fall back until its by-product leaves, or until a further step uses it up, which is assumed to take a second. Only the time that a site spends unreacted is counted, so a rate can exceed that step's. The rate includes the wait for a molecule, so it can't exceed the collisions, and methods that all reach that limit may still differ on the barrier. Tunnelling, other conformers and a weakly bound molecule's free gliding are left out, so the spread isn't the whole error. These are single steps on an ideal face, and not rates of growth.", "celsius": [150, 250, 350, 450], "gas_pressure_Pa": 10, "log10_collisions_with_a_site_per_second": [4.1, 4.0, 4.0, 4.0], "the_whole_molecule": {"vibrations": "calculated", "entropy_of_adsorption_J_per_mol_K_at_250_C_and_1_bar": -246, "desorption": {"log10_prefactor_per_second_at_250_C": 20.7, "arrhenius_activation_energy_eV_at_250_C": {"r²SCAN+rVV10": 1.48, "rev-vdW-DF2": 1.22, "optB88-vdW": 1.6, "HSE06-D3(BJ)": 1.34, "ωB97M-V": 1.5}, "log10_rate_constant_per_second": {"r²SCAN+rVV10": [3.1, 6.4, 8.7, 10.3], "rev-vdW-DF2": [6.2, 9.0, 10.8, 12.2], "optB88-vdW": [1.6, 5.3, 7.7, 9.5], "HSE06-D3(BJ)": [4.7, 7.8, 9.8, 11.3], "ωB97M-V": [2.8, 6.3, 8.6, 10.2], "spread": [4.6, 3.7, 3.1, 2.7]}}, "log10_share_of_sites_taken_if_it_did_not_react": {"r²SCAN+rVV10": [0.0, -2.4, -4.7, -6.4], "rev-vdW-DF2": [-2.1, -4.9, -6.8, -8.2], "optB88-vdW": [0.0, -1.3, -3.7, -5.5], "HSE06-D3(BJ)": [-0.7, -3.7, -5.8, -7.3], "ωB97M-V": [0.0, -2.2, -4.6, -6.2], "spread": [2.1, 3.6, 3.1, 2.7]}}, "reactions": [{"equation": "O–H* + Hf(NO₃)₄ → O–Hf(NO₃)₃* + HNO₃", "vibrations": "calculated", "over_its_transition_state_from_the_bound_molecule": {"log10_prefactor_per_second_at_250_C": 14.6, "arrhenius_activation_energy_eV_at_250_C": {"r²SCAN+rVV10": 1.11, "rev-vdW-DF2": 1.1, "optB88-vdW": 1.21, "HSE06-D3(BJ)": 1.12, "ωB97M-V": 1.07}, "log10_rate_constant_per_second": {"r²SCAN+rVV10": [1.3, 3.8, 5.6, 6.8], "rev-vdW-DF2": [1.5, 4.0, 5.7, 6.9], "optB88-vdW": [0.1, 2.9, 4.8, 6.1], "HSE06-D3(BJ)": [1.3, 3.8, 5.5, 6.8], "ωB97M-V": [1.8, 4.2, 5.9, 7.1], "spread": [1.7, 1.3, 1.1, 1.0]}}, "log10_reverse_rate_constant_per_second": {"r²SCAN+rVV10": [6.4, 7.7, 8.5, 9.2], "rev-vdW-DF2": [6.8, 8.0, 8.8, 9.4], "optB88-vdW": [6.9, 8.1, 8.9, 9.5], "HSE06-D3(BJ)": [6.5, 7.8, 8.7, 9.3], "ωB97M-V": [7.5, 8.6, 9.3, 9.9], "spread": [1.1, 0.9, 0.8, 0.7]}, "desorption_of_its_by_product": {"log10_prefactor_per_second_at_250_C": 18.0, "arrhenius_activation_energy_eV_at_250_C": {"r²SCAN+rVV10": 0.63, "optB88-vdW": 0.58, "ωB97M-V": 0.59}, "log10_rate_constant_per_second": {"r²SCAN+rVV10": [10.5, 11.9, 12.9, "at once"], "rev-vdW-DF2": [12.2, "at once", "at once", "at once"], "optB88-vdW": [11.1, 12.4, "at once", "at once"], "HSE06-D3(BJ)": [12.3, "at once", "at once", "at once"], "ωB97M-V": [11.0, 12.4, "at once", "at once"], "spread": [1.8, null, null, null]}}, "log10_chance_that_a_colliding_molecule_reacts_before_it_leaves": {"r²SCAN+rVV10": [-1.8, -2.6, -3.2, -3.5], "rev-vdW-DF2": [-4.7, -5.0, -5.2, -5.3], "optB88-vdW": [-1.5, -2.4, -3.0, -3.4], "HSE06-D3(BJ)": [-3.4, -4.0, -4.3, -4.5], "ωB97M-V": [-1.1, -2.0, -2.7, -3.1], "spread": [3.6, 3.0, 2.5, 2.2]}, "log10_rate_per_site_per_second": {"r²SCAN+rVV10": [1.3, 1.4, 0.9, 0.4], "rev-vdW-DF2": [-0.6, -0.9, -1.2, -1.3], "optB88-vdW": [0.1, 1.6, 1.0, 0.6], "HSE06-D3(BJ)": [0.6, 0.1, -0.3, -0.5], "ωB97M-V": [1.8, 2.0, 1.3, 0.9], "spread": [2.4, 2.9, 2.5, 2.2]}}]}, "run_times": ["placing of the adsorbate's starts, by geometry alone: 5 s on 4 vCPUs (AMD EPYC).", "relaxations with a learned potential, and not DFT, 2 runs (118 atoms): 4 to 72 s each on one shared H100.", "anneals by molecular dynamics, and relaxations with a learned potential, and not DFT, 2 runs (113 to 118 atoms): 35 to 45 s each on one shared H100.", "search for poses with the learned potential PET-MAD-S 1.6.0 and D3 (118 atoms): 2,045 s on 16 vCPUs (AMD EPYC).", "r²SCAN+rVV10 relaxation, with the learned potential PET-MAD choosing the steps, 11 runs (101 to 118 atoms): 36 to 457 s each on 16 vCPUs (AMD EPYC, Intel Xeon).", "r²SCAN+rVV10 single point, with a search for lower electronic states, 12 runs (101 to 118 atoms): 47 to 266 s each on 16 vCPUs (AMD EPYC, Intel Xeon).", "r²SCAN+rVV10 relaxation of a molecule in the DFT code, with the learned potential PET-MAD choosing the steps (17 atoms): 43 s on 16 vCPUs (AMD EPYC).", "r²SCAN+rVV10 single point of a molecule in the DFT code, with a search for lower electronic states (17 atoms): 58 s on 16 vCPUs (AMD EPYC).", "search for the step's paths with the learned potential PET-MAD and D3(BJ) (118 atoms): 7,246 s on 16 vCPUs (AMD EPYC).", "first guesses at the step's saddles with the learned potential PET-MAD and D3(BJ) (118 atoms): 505 s on 16 vCPUs (AMD EPYC).", "searches for saddles and their ends with a learned potential, and not DFT, 3 runs (118 atoms): 36 to 664 s each on one shared H100.", "turning groups about their bonds, with no energies: 3 s on 4 vCPUs (AMD EPYC).", "checks of the proposed structures with the learned potential PET-MAD and D3(BJ) (118 atoms): 692 s on 8 vCPUs (AMD EPYC).", "r²SCAN+rVV10 search for saddles and their ends in the DFT code, with the learned potential PET-MAD choosing the steps (118 atoms): 6,905 s on 16 vCPUs (Intel Xeon).", "r²SCAN+rVV10 search for saddles and their ends in the DFT code, with the learned potential PET-MAD choosing the steps, 2 runs (118 atoms): 125 to 477 s each on one H100.", "r²SCAN+rVV10 relaxation of a molecule in the DFT code, with the learned potential PET-MAD choosing the steps (5 atoms): 54 s on 8 vCPUs (Intel Xeon).", "r²SCAN+rVV10 single point of a molecule in the DFT code, with a search for lower electronic states (5 atoms): 54 s on 8 vCPUs (Intel Xeon).", "rev-vdW-DF2 single point, with a search for lower electronic states, 3 runs (101 to 118 atoms): 30 to 513 s each on 16 vCPUs (AMD EPYC, Intel Xeon).", "optB88-vdW single point, with a search for lower electronic states, 3 runs (101 to 118 atoms): 29 to 188 s each on 16 vCPUs (AMD EPYC, Intel Xeon).", "HSE06-D3(BJ) single point, with a search for lower electronic states (113 atoms): 206 s on 16 vCPUs (AMD EPYC).", "ωB97M-V single point, with a search for lower electronic states, 2 runs (113 to 118 atoms): 887 to 1,144 s each on 16 vCPUs (AMD EPYC).", "rev-vdW-DF2 single point of a molecule in the DFT code, with a search for lower electronic states (17 atoms): 25 s on 16 vCPUs (AMD EPYC).", "optB88-vdW single point of a molecule in the DFT code, with a search for lower electronic states (17 atoms): 22 s on 16 vCPUs (AMD EPYC).", "HSE06-D3(BJ) single point of a molecule in the DFT code, with a search for lower electronic states (17 atoms): 12 s on one H100.", "ωB97M-V single point of a molecule in the DFT code, with a search for lower electronic states (17 atoms): 20 s on one H100.", "rev-vdW-DF2 single point of a molecule in the DFT code, with a search for lower electronic states (5 atoms): 30 s on 8 vCPUs (Intel Xeon).", "optB88-vdW single point of a molecule in the DFT code, with a search for lower electronic states (5 atoms): 38 s on 8 vCPUs (Intel Xeon).", "HSE06-D3(BJ) single point of a molecule in the DFT code, with a search for lower electronic states (5 atoms): 51 s on 8 vCPUs (Intel Xeon).", "ωB97M-V single point of a molecule in the DFT code, with a search for lower electronic states (5 atoms): 150 s on 8 vCPUs (Intel Xeon).", "HSE06-D3(BJ) single point, with a search for lower electronic states (101 atoms): 13 s on one H200.", "ωB97M-V single point, with a search for lower electronic states (101 atoms): 31 s on one H200.", "rev-vdW-DF2 single points on 6 structures in the DFT code, with a search for lower electronic states (118 atoms): 252 s on 16 vCPUs (AMD EPYC).", "optB88-vdW single points on 6 structures in the DFT code, with a search for lower electronic states (118 atoms): 245 s on 16 vCPUs (AMD EPYC).", "HSE06-D3(BJ) single points on 6 structures in the DFT code, with a search for lower electronic states (118 atoms): 83 s on one H100.", "ωB97M-V single points on 6 structures in the DFT code, with a search for lower electronic states (118 atoms): 293 s on one H100.", "r²SCAN+rVV10 force constants by finite differences in the DFT code, 12 runs (17 to 118 atoms): 190 to 1,664 s each on 16 vCPUs (AMD EPYC, Intel Xeon).", "HSE06-D3(BJ) single point, with a search for lower electronic states (118 atoms): 17 s on one H100.", "r²SCAN+rVV10 force constants by finite differences in the DFT code (5 atoms): 92 s on 8 vCPUs (AMD EPYC)."]}